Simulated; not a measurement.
{"formula": "La4FeZn", "space_group": "C2/c", "property": "electric field gradients and quadrupole couplings", "method": {"name": "r²SCAN", "program": "dft", "known_error": "In our tests on 74 crystals, none a known magnet or with a U, 83 quadrupole couplings lay typically 10% from the measured ones, but small ones can be far off, and in four salts with nearly degenerate d orbitals Fe's Mössbauer splittings were mostly 1.6 to 3 times too large."}, "notes": ["The gradients are for atoms at rest. Vzz is the tensor's principal value of largest size. A coupling is the size of eQVzz/h, for the isotope's tabulated quadrupole moment Q (Stone, IAEA, INDC(NDS)-0833, 2021). A site's number counts its element's sites in the structure's order.", "The gradients are those of the magnetic state, whose order, uneven filling of the orbitals or slight distortion can give a site a gradient or an asymmetry that the structure's symmetry forbids. Where it makes a site's atoms differ, the largest is given. An NQR line leaves out the hyperfine field of that order, which would split it.", "The remaining notes are on the crystal's structure and ground state.", "r²SCAN puts the magnetic metals Cr, Fe and Co too low in energy beside many of their compounds, so one that has been made can seem unstable, most of all where that element is among its competing phases.", "r²SCAN can give a metal moments that are too large, or that the real one lacks, and can choose the wrong order."], "caution": "Some of these results are doubtful; see the notes after them.", "structure": {"cell": {"a": 8.748, "b": 13.032, "c": 6.536, "beta": 105.96}, "sites": [["La", "8f", 0.1064, 0.1705, 0.0387], ["La", "8f", 0.2066, 0.4199, 0.4123], ["Fe", "4e", 0, 0.9996, 0.25], ["Zn", "4e", 0, 0.6266, 0.25]], "relaxed_in": "r²SCAN", "starting_structure": "a calculated one from the Alexandria database"}, "values": {"sites": {"La1": {"Vzz_1e21_V_per_m2": -8.39, "asymmetry": 0.7, "Vzz_axis": "at 77° to its shortest bond (to Fe)", "isotope": "139La", "quadrupole_coupling_size_MHz": 41.8, "highest_NQR_line_MHz": 8.5}, "La2": {"Vzz_1e21_V_per_m2": -7.52, "asymmetry": 0.81, "Vzz_axis": "at 81° to its shortest bond (to Fe)", "isotope": "139La", "quadrupole_coupling_size_MHz": 37.4, "highest_NQR_line_MHz": 7.46}, "Fe": {"Vzz_1e21_V_per_m2": -1.68, "asymmetry": 0.98}, "Zn": {"Vzz_1e21_V_per_m2": -2.51, "asymmetry": 0.74, "isotope": "67Zn", "quadrupole_coupling_size_MHz": 7.39, "highest_NQR_line_MHz": 2.04}}}, "ground_state": {"method": "r²SCAN", "program": "dft", "energy_above_hull_meV_per_atom": 111, "magnetic_order": "ferromagnetic"}, "notes_on_the_results": {"notes": ["At Fe and Zn, a coarser mesh of k-points may change the gradient by up to a quarter, or by 0.04 × 10²¹ V/m² where it is small.", "Where the asymmetry is near 1, Vzz's sign and axis say little."]}, "run_times": {"this_property": ["r²SCAN single point with electric field gradients, 2 runs (12 atoms, spin-polarised): 96 s (270 k-points) and 2.4 min (576 k-points) on 16 vCPUs (AMD EPYC)."]}}